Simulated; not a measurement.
{"formula": "Zr3TiSn", "space_group": "P2_1/c", "property": "altermagnetism and spin splitting", "method": {"name": "r²SCAN", "program": "dft", "known_error": "Its classing of a given order agreed with a second analysis for all 137 antiferromagnets in our tests, so it is as sure as the calculated order and structure."}, "notes": ["The values leave out spin–orbit coupling.", "The remaining notes are on the crystal's structure and ground state.", "r²SCAN can give a metal moments that are too large, or that the real one lacks, and can choose the wrong order."], "caution": "The crystal's structure or ground state is in some doubt; see the notes after the results.", "values": {"is_altermagnet": false, "largest_spin_moment_within_a_sphere_μB": 0.92, "best_other_order_less_best_altermagnet_meV_per_magnetic_atom": -39}, "structure": {"cell": {"a": 7.552, "b": 6.087, "c": 10.393, "beta": 114.93}, "sites": [["Zr", "4e", 0.0089, 0.0917, 0.2602], ["Zr", "4e", 0.2062, 0.1181, 0.0421], ["Zr", "4e", 0.3973, 0.651, 0.8685], ["Ti", "4e", 0.1894, 0.6214, 0.0586], ["Sn", "4e", 0.3956, 0.1508, 0.8293]], "relaxed_in": "r²SCAN", "starting_structure": "a calculated one from the Alexandria database"}, "ground_state": {"method": "r²SCAN", "program": "dft", "energy_above_hull_meV_per_atom": 73, "magnetic_order": "antiferromagnetic"}, "notes_on_the_results": {"notes": ["In the calculated order, spins are opposed in all of the Ti–Ti pairs at 2.98 Å. The real crystal's pattern can be another.", "It isn't an altermagnet, since a translation takes one spin's atoms to the other's, which makes the two spins' bands the same at every k-point. Of the orders that were searched, the best altermagnet lies 39 meV per Ti higher. That compares the best order of each sort on the structure and k-points of the search's rougher runs, and so leaves out what each gains by relaxing.", "The remaining notes are on the crystal's structure and ground state.", "In its magnetic order, a distortion shifts atoms by up to 0.01 Å, which is averaged out in the structure that is given."]}}